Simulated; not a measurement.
{"formula": "Pb4FeSb6S14", "space_group": "P2_1/c", "property": "the thermal expansion, the Grüneisen parameter, and the volume and bulk modulus when warm", "method": {"name": "quasi-harmonic phonons, starting from the crystal as relaxed in r²SCAN", "program": "The DFT code; the learned potential PET-OMat; the learned potential PET-MAD", "settings": {"functional": "PBEsol", "axes": false}, "run_in": "PBEsol", "in_general": "Phonons at a few wavevectors are calculated with the crystal pulled and pushed, after relaxing it in the chosen functional. Grüneisen's relation gives the expansion, at the volume of 0 K. Further anharmonicity and magnetic disorder are left out. For 50 simple crystals at 300 K, PBEsol and r²SCAN were typically 5–10% off measurement, and one time in ten a quarter off (Adachi, 2009; Corruccini and Gniewek, 1961; others). The DFT code gives the forces and stresses. Our own scripts take the compliance and the phonons by finite differences, and sum over the modes. Learned potentials, on structures that they relaxed, usually guide the choice of wavevectors and swelling."}, "values": {"mean_linear_thermal_expansion_at_300_K_by_PBEsol_in_10⁻⁶/K": null, "mean_linear_thermal_expansion_from_300_to_1000_K_by_PBEsol_in_10⁻⁶/K": null, "mean_Grüneisen_parameter_at_300_K_by_PBEsol": null, "thermal_pressure_coefficient_at_300_K_by_PBEsol_in_MPa/K": null, "Reuss_bulk_modulus_at_300_K_by_PBEsol_in_GPa": null, "heat_capacity_at_constant_pressure_at_300_K_by_PBEsol_in_J/(K·mol_of_atoms)": null, "volume_at_300_K_with_vibrations_by_PBEsol_in_Å³_per_atom": null, "mean_linear_thermal_expansion_at_300_K_in_the_full_quasi-harmonic_approximation_by_PBEsol_in_10⁻⁶/K": null, "share_of_the_positive_part_of_the_expansion_at_300_K_that_modes_with_a_negative_Grüneisen_parameter_cancel_by_PBEsol_in_%": null}, "structure": {"cell": {"a": 4.095, "b": 19.409, "c": 15.75, "beta": 92.14}, "sites": [["Pb", "4e", 0.0403, 0.1387, 0.1792], ["Pb", "4e", 0.0717, 0.2438, 0.4207], ["Fe", "2a", 0, 0, 0], ["Sb", "4e", 0.3544, 0.6611, 0.8751], ["Sb", "4e", 0.3591, 0.5548, 0.1052], ["Sb", "4e", 0.3918, 0.0579, 0.8172], ["S", "4e", 0.0133, 0.6017, 0.5831], ["S", "4e", 0.0303, 0.0083, 0.2844], ["S", "4e", 0.0572, 0.1062, 0.4985], ["S", "4e", 0.1039, 0.2027, 0.7172], ["S", "4e", 0.4107, 0.7304, 0.4538], ["S", "4e", 0.4382, 0.6617, 0.1869], ["S", "4e", 0.4726, 0.5449, 0.4064]], "relaxed_in": "r²SCAN", "starting_structure": "a measured one from the Crystallography Open Database"}, "notes_on_the_results": {"notes": ["Thermal expansion, quasi-harmonic to first order, in the DFT code with PBEsol, after relaxing the crystal again in that method, to 23.27 Å³ per atom. There it has lost its gap, so it is in another electronic state. Its largest moment there is 3.11 μB, where r²SCAN gave 3.37. The expansion isn't settled, since at the volume that the crystal has at rest there is an imaginary mode of 23i cm⁻¹ at q = (1/2, 1/2, 0), which has 76% of its kinetic energy on Fe. The energy's lowest curvature along any of the modes is −0.121 eV/Å², which here the atoms' finite shifts or the k-points could feign, so whether the crystal is unstable isn't known. Here q is in the reciprocal axes of the conventional cell."]}, "run_times": {"this_calculation": ["PBEsol single point, 239 runs (spin-polarised): from 32 s (50 atoms, 8 k-points) to 14 min (100 atoms, 16 k-points) on 16 vCPUs, summing to 14 h.", "PBEsol relaxation, 2 runs (50 atoms, spin-polarised): 4.5 min (80 k-points, 2 steps) and 6.7 min (40 k-points, 10 steps) on 16 vCPUs (Intel Xeon).", "The learned potential PET-OMat, relaxation, and quasi-harmonic phonons in supercells (50-atom unit cell): 3.0 min on 16 vCPUs (AMD EPYC).", "The learned potential PET-OMat, search for soft phonons and shears in small supercells, with nothing relaxed (50-atom unit cell, 8 irreducible q-points): 2.9 min on 4 vCPUs (AMD EPYC).", "The learned potential PET-MAD, search for soft phonons and shears in small supercells, with nothing relaxed (50-atom unit cell, 8 irreducible q-points): 3.9 min on 4 vCPUs (AMD EPYC).", "Together these used 222 vCPU-hours."]}}